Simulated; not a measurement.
{"formula": "K2NpSnS4", "space_group": "P2/m", "property": "relaxed structure and formation energy", "method": {"name": "r²SCAN+rVV10", "program": "dft", "known_error": "On compounds of Pa to Cm in our tests, with or without rVV10, it missed over 50 measured formation enthalpies by 0.07 to 0.08 eV per atom and 147 volumes by 2.2% on average."}, "notes": ["A learned potential took the relaxation's first steps, and DFT finished it. No distortion of lower symmetry was looked for, except any that an order of spins or orbitals brings, so the crystal may be unstable against one.", "The values with spin–orbit coupling rest on a further run, with no atom moved and the spins started along c. All the others leave it out. With Pa to Cm we haven't tested the coupling's effect on the formation energy against measurement, and it can differ much between functionals and between programs.", "The hull is built from a list of measured and predicted phases of these elements, in the same method. Most of those were relaxed by a learned potential and then loosely by DFT, which in a few left the potential's cell as it was.", "In our tests the cohesive energies of Th to Cm missed by up to 1 eV per atom.", "A label such as K1 counts that element's sites, in the structure's order.", "The formation energy is relative to bcc K, α-Np, grey Sn and orthorhombic S₈.", "Our list of phases has no other structure of this formula, so none was compared.", "A partly filled 5f shell has several states in r²SCAN, and a calculation can end in one that is up to 0.1 eV per atom above the lowest, with another gap and another ranking of the magnetic orders.", "The moments on neptunium are the spins alone, without the orbital moment, which opposes the spin and is usually as large or larger. The real moments on neptunium, and their order, may be quite different, or they may vanish.", "Neptunium has no stable isotope, so this crystal is radioactive.", "r²SCAN+rVV10 can choose the wrong magnetic order, or give one to a crystal that really has none."], "structure": {"cell": {"a": 7.258, "b": 4.107, "c": 7.493, "beta": 107.78}, "sites": [["K", "1a", 0, 0, 0], ["K", "1e", 0.5, 0.5, 0], ["Np", "1f", 0, 0.5, 0.5], ["Sn", "1g", 0.5, 0, 0.5], ["S", "2m", 0.2217, 0, 0.7033], ["S", "2n", 0.2433, 0.5, 0.2955]], "relaxed_in": "r²SCAN+rVV10", "before_relaxation": {"source": "a calculated one from the Alexandria database", "space_group": "P2/m", "cell": {"a": 7.299, "b": 4.134, "c": 7.604, "beta": 107.76}, "sites": [["K", "1a", 0, 0, 0], ["K", "1e", 0.5, 0.5, 0], ["Np", "1f", 0, 0.5, 0.5], ["Sn", "1g", 0.5, 0, 0.5], ["S", "2m", 0.2179, 0, 0.6989], ["S", "2n", 0.2426, 0.5, 0.2982]]}}, "values": {"formation_energy_eV_per_atom": -1.444, "energy_above_hull_meV_per_atom": 13, "cohesive_energy_eV_per_atom": 4.26, "band_gap_eV": 0.56, "gap_is_direct": false, "least_direct_gap_eV": 0.79, "density_g_per_cm3": 4.39, "volume_Å3_per_atom": 26.58, "magnetic_order": "antiferromagnetic", "kind_of_order_is_decided_in_this_method": true, "net_moment_μB_per_formula_unit": 0.0, "formation_energy_with_spin_orbit_eV_per_atom": -1.435, "band_gap_with_spin_orbit_eV": 0.54, "dimensions_of_bonding": 3, "is_polar": false, "nearest_neighbours_Å": {"Np–S": 2.67, "Sn–S": 2.88, "K–S": 3.12}, "neighbours": {"K1": "6 S (2 at 3.12 and 4 at 3.14 Å) [KS₆ octahedron, angles 78 to 102°]", "K2": "6 S (4 at 3.24 and 2 at 3.30 Å) [KS₆ octahedron, angles 79 to 101°]", "Np": "6 S (2 at 2.67 and 4 at 2.76 Å) [NpS₆ octahedron, angles 84 to 96°]", "Sn": "6 S at 2.88 Å [SnS₆ octahedron, angles 81 to 99°]", "S1": "2 Np at 2.76 Å, 1 Sn at 2.88 Å and 3 K (1 at 3.12 and 2 at 3.24 Å)", "S2": "1 Np at 2.67 Å, 2 Sn at 2.88 Å and 3 K (2 at 3.14 and 1 at 3.30 Å)"}, "lowest_mixture_of_other_formulas": [{"formula": "K2NpS3", "space_group": "C2/m", "share_of_atoms": 0.75, "formation_energy_eV_per_atom": -1.769, "structure_is_from": "Alexandria"}, {"formula": "SnS", "space_group": "Pnma", "share_of_atoms": 0.25, "formation_energy_eV_per_atom": -0.522, "structure_is_from": "the Materials Project"}], "energy_above_that_mixture_meV_per_atom": 13}, "notes_on_the_results": {"notes": ["Through its 6 S, Np shares edges with 2 Np and 4 Sn. Through its 6 S, Sn shares edges with 4 Np and 2 Sn. That count leaves out K.", "Its gap is called direct or indirect in the zone of the magnetic cell, which is twice as large as the crystal's primitive cell and folds its bands. r²SCAN puts the filled 5f levels of neptunium too high and the empty ones too low, so the real gap may be much wider than r²SCAN's.", "Spin–orbit coupling changes the gap by at most a third, and on average narrows the direct gaps by under a third of the least one, so the bands are taken not to be inverted by it."]}, "run_times": {"relaxation_and_ground_state": ["The learned potential PET-OMat, first guess at the structure, which DFT may not use (8 atoms): 12 s on 4 vCPUs (AMD EPYC).", "r²SCAN+rVV10 single point, 9 runs (8 atoms): from 32 s (54 k-points, light settings) to 87 s (72 k-points, spin-polarised, light settings) on 4 vCPUs (Intel Xeon), summing to 9.3 min.", "r²SCAN+rVV10 single point, 11 runs (spin-polarised): from 19 s (16 atoms, 3×3×3 k-mesh, light settings) to 68 s (16 atoms, 100 k-points) on 16 vCPUs, summing to 6.2 min.", "r²SCAN+rVV10 relaxation (8 atoms, 100 k-points, spin-polarised, 6 steps): 1.7 min on 16 vCPUs (Intel Xeon).", "r²SCAN+rVV10 single point with band energies, 4 runs (16 atoms, spin-polarised): from 44 s (30 k-points, bands at 13 k-points) to 2.1 min (100 k-points, bands at 110 k-points) on 16 vCPUs, summing to 5.1 min.", "r²SCAN+rVV10+SOC single point with band energies, 2 runs (16 atoms, 30 k-points): 3.3 min (bands at 13 k-points) and 27 min (with a search for the band edges over many further k-points) on 16 vCPUs (Intel Xeon).", "Together these used 12 vCPU-hours."]}}